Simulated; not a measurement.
{"formula": "ZrTiZnN", "space_group": "Cmcm", "property": "relaxed structure and formation energy", "method": {"name": "r²SCAN", "program": "dft", "known_error": "On compounds other than oxides and halides in our tests, it missed measured formation enthalpies by 0.06 eV per atom and volumes by 1.6% on average. Its competing phases and elements may have used any of our builds. Put on one zero, their energies agreed within 0.13 meV per atom in nine of ten, but about one magnetic run in fifty ended in another state."}, "notes": ["A learned potential took the relaxation's first steps, and DFT finished it. No distortion of lower symmetry was looked for, except any that an order of spins or orbitals brings, so the crystal may be unstable against one.", "The hull is built from a list of measured and predicted phases of these elements, in the same method. Most of those were relaxed by a learned potential and then loosely by DFT, which in a few left the potential's cell as it was.", "In our tests the cohesive energies of 22 transition metals missed by 0.4 eV per atom on average, and a compound carries its elements' errors in proportion.", "The states at the Fermi level are averaged over about 0.1 eV.", "Our list of phases has no other structure of this formula, so none was compared."], "values": {"formation_energy_eV_per_atom": -1.211, "energy_above_hull_meV_per_atom": 0, "cohesive_energy_eV_per_atom": 5.37, "band_gap_eV": 0.0, "states_at_fermi_level_per_eV_per_atom": 0.5, "unenhanced_sommerfeld_coefficient_mJ_per_K2_per_mol_of_atoms": 1.19, "density_g_per_cm3": 6.51, "volume_Å3_per_atom": 13.94, "magnetic_order": "none", "dimensions_of_bonding": 3, "is_polar": false, "nearest_neighbours_Å": {"Ti–N": 2.1, "Zr–N": 2.25, "Zn–Zn": 2.49}, "neighbours": {"Zr": "2 N at 2.25 Å (90° apart), 6 Zn (4 at 2.86 and 2 at 2.97 Å), 5 Ti (1 at 2.97 and 4 at 3.17 Å) and 2 Zr at 3.18 Å", "Ti": "4 N at 2.10 Å, 6 Ti (4 at 2.88 and 2 at 3.18 Å), 1 Zn at 2.93 Å and 5 Zr (1 at 2.97 and 4 at 3.17 Å)", "Zn": "4 Zn (2 at 2.49 and 2 at 3.18 Å, the nearest two 114° apart), 6 Zr (4 at 2.86 and 2 at 2.97 Å) and 1 Ti at 2.93 Å", "N": "4 Ti at 2.10 Å and 2 Zr at 2.25 Å [NTi₄Zr₂ octahedron, angles 86 to 98°]"}, "lowest_mixture_of_other_formulas": [{"formula": "Zr3Zn3N", "space_group": "Fd-3m", "share_of_atoms": 0.583, "formation_energy_eV_per_atom": -0.849, "structure_is_from": "the Materials Project"}, {"formula": "Ti6N5", "space_group": "C2/m", "share_of_atoms": 0.229, "formation_energy_eV_per_atom": -1.854, "structure_is_from": "Alexandria"}, {"formula": "Ti2N", "space_group": "P4_2/mnm", "share_of_atoms": 0.188, "formation_energy_eV_per_atom": -1.458, "structure_is_from": "the Materials Project"}], "energy_above_that_mixture_meV_per_atom": -18}, "structure": {"cell": {"a": 3.179, "b": 16.807, "c": 4.174}, "sites": [["Zr", "4c", 0, 0.1089, 0.25], ["Ti", "4c", 0, 0.2855, 0.25], ["Zn", "4c", 0, 0.4596, 0.25], ["N", "4c", 0, 0.7035, 0.25]], "relaxed_in": "r²SCAN", "before_relaxation": {"source": "a calculated one, made by putting other elements into a structure from the Materials Project or the Crystallography Open Database and relaxing it with the learned potential PET-OMat", "space_group": "Cmcm", "cell": {"a": 3.178, "b": 16.8, "c": 4.225}, "sites": [["Zr", "4c", 0, 0.1081, 0.25], ["Ti", "4c", 0, 0.2843, 0.25], ["Zn", "4c", 0, 0.4575, 0.25], ["N", "4c", 0, 0.7024, 0.25]]}}, "notes_on_the_results": {"notes": ["Through its 4 N, Ti shares edges with 4 Ti, and corners with 4 Ti (Ti–N–Ti 98 to 170°). That count leaves out Zr and Zn.", "The formation energy is relative to ω-Zr (lower in r²SCAN than its usual form), ω-Ti (lower in r²SCAN than its usual form), hcp Zn and N₂ molecules.", "No lower state came from starting with parallel or opposed spins."]}, "run_times": {"relaxation_and_ground_state": ["r²SCAN single point, 8 runs (8 atoms): from 11 s (336 k-points, light settings) to 25 s (960 k-points) on 4 vCPUs (AMD EPYC), summing to 2.2 min.", "r²SCAN single point, 4 runs (16 atoms, spin-polarised, light settings): from 13 s (168 k-points) to 28 s (192 k-points) on 16 vCPUs (AMD EPYC), summing to 75 s.", "r²SCAN relaxation, 2 runs (8 atoms): 19 s (384 k-points, 7 steps) and 19 s (960 k-points, 5 steps) on 16 vCPUs (AMD EPYC).", "r²SCAN single point with band energies (8 atoms, 384 k-points, bands at 346 k-points): 10 s on 16 vCPUs (AMD EPYC).", "Together these used 41 vCPU-minutes."]}}